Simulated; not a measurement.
{"material": "A free film of monoclinic (P2₁/c) Hf0.5Zr0.5O2 with (110) faces, 16 layers of cations thick, at its crystal's own lattice, bare", "series": ["A free film of monoclinic (P2₁/c) Hf0.5Zr0.5O2 with (110) faces, at its crystal's own lattice, bare. What changes is the thickness.", "A free film of a compound in the phase monoclinic (P2₁/c) with (110) faces, 16 layers of cations thick, at its crystal's own lattice, bare. What changes is the compound.", "A free film of Hf0.5Zr0.5O2 with faces that come from the fluorite cube's {110}, 16 layers of cations thick, at its crystal's own lattice, bare. What changes is the phase and its face."], "method": "Plane-wave PAW DFT in VASP 6.6.1, with static nuclei and a 600 eV cutoff, on a neutral periodic film of Zr16Hf16O64 with 14 Å of vacuum and a dipole correction. It was cut from the crystal's r²SCAN+rVV10 structure (indexed on a cell of 5.109, 5.208 and 5.269 Å at 90.0°, 99.2° and 90.0°), with a face of 5.269 × 7.295 Å at 96.4°. Hf and Zr fill alternate planes, which cross the film. Energies are on a 2×1 k-mesh that is shifted off Γ. Levels are on a 2×2 one with Γ, which can miss a band's edge, and so are HSE06's energies, as differences from r²SCAN+rVV10's. One-shot HSE06 is HSE06's energy and levels on r²SCAN+rVV10's orbitals, without self-consistency. There is no vibrational energy, substrate or electrode. The learned potential PET-MAD, with an electrostatic term of ours, relaxed 474 arrangements of a face on 1 cut between the layers of cations, with the inside held, and then 10 whole films. It also relaxed 1 start made from the forms that like films take at another thickness or strain, in a smaller cell or in a like compound, or from its own with Hf and Zr exchanged. With steps from PET-MAD, r²SCAN+rVV10 relaxed 1 structure. No larger cell was searched, and no other phase unless this film or a like one fell into it. Every atom was free, with no symmetry. The other functionals' values are single points on that structure and on its crystal's. By our own marks, a film keeps its phase if at most a twentieth of its middle layers' bonds break, as few are new, and as vectors they lie within 0.42 Å of the crystal's on average. A bond that moves by over 1.2 Å counts as broken.", "known_errors": ["r²SCAN+rVV10's bare surface energies, as means over Wulff shapes, against 17 measured on oxides, nearly all by calorimetry on powders: 28% off on average (our mark is 25%), and 7 are too large in size; the changes between them are 79% off (mark 50%), and 37 of 49 go the right way. This missed our marks. The measurements disagree too: monoclinic ZrO2 has 3.45 J/m² by its heat of solution (Radha et al., 2009), and 1.93 by that of adsorbing water (Drazin and Castro, 2015).", "r²SCAN+rVV10's shifts of the outer atoms, against 18 from diffraction on TiO2, Al2O3, MgO and ZnO: 64% off on average (our mark is 40%), and 12 are too large in size; 16 of 18 have the right sign. This missed our marks.", "The crystals' ionisation energies in HSE06, one-shot or self-consistent, against 9 from photoemission on oxides and GaN: 7% off on average (our mark is 10%), and 3 are too large in size; the changes between them are 71% off (mark 50%), and 24 of 27 go the right way. This missed our marks.", "A search with twice the effort, from another seed, found a lower form, by over 0.02 J/m², in 0 of 40 bare films that keep their phase. The largest gain was 0.00 J/m², or 0% of their mean surface energy.", "The records give the forms so found, but a film with no such start may have missed as much.", "In PBEsol, Quantum ESPRESSO's energies for each area differ from VASP's by 1.1% on average, in 82 of our bare films.", "On average over the 306 of our bare Hf0.5Zr0.5O2 films that had both, one-shot HSE06 differs from self-consistent HSE06 by 0.2% in the energy for each area, +0.05 eV (+0.6%) in the ionisation energy and +0.13 eV (+2.4%) in the gap."], "thickness_at_the_crystal's_density_nm": 2.9, "r²SCAN+rVV10_phase": "Of the 112 bonds that its middle has as cut, it has broken 0, and it has made 0 new. As vectors they lie 0.01 Å from the crystal's. The coordination there is 6.7. So it keeps its phase.", "energies": {"about": "The film's energy over that of its crystal, for the area of its two faces, so it's their mean.", "surface_energy_J_per_m2": {"r²SCAN+rVV10": 1.807, "r²SCAN": 1.577, "PBEsol": 1.453, "LDA": 1.643, "one-shot HSE06": 1.445, "spread_as_percent_of_the_main_value": 20}, "the_compound's_usual_phase": "monoclinic (P2₁/c)", "the_film's_energy_over_that_phase's_crystal_meV_per_cation": {"r²SCAN+rVV10": 269.7, "r²SCAN": 235.3, "PBEsol": 216.6, "LDA": 245.1, "one-shot HSE06": 215.4}, "its_own_crystal's_part_of_that_meV_per_cation": {"r²SCAN+rVV10": 0.4, "r²SCAN": 0.3, "PBEsol": 0.1, "LDA": 0.3, "one-shot HSE06": 0.1}}, "r²SCAN+rVV10_stress": {"about": "The film's stress beyond its crystal's, as the mean of its two faces. It's positive where a face would shrink, and x is along the cell's first axis.", "surface_stress_N_per_m": {"xx": -2.42, "yy": 1.64, "xy": 0.25}}, "levels_eV": {"the_top's_vacuum_over_the_bottom's": {"r²SCAN+rVV10": -0.17, "r²SCAN": -0.17, "PBEsol": -0.15, "LDA": -0.12}, "about_the_edges": "Against the vacuum beside each face. The film's own edges are its last filled and first empty levels, wherever in the film they lie. The crystal's edges are those of the bulk, placed by the mean potential at the middle layers' cations, so they leave out surface states and confinement.", "the_film's_own_edges": {"r²SCAN+rVV10": {"top": {"ionisation_energy": 5.8, "electron_affinity": 1.8}, "bottom": {"ionisation_energy": 5.97, "electron_affinity": 1.97}, "gap": 4.0}, "one-shot HSE06": {"top": {"ionisation_energy": 6.55, "electron_affinity": 1.45}, "bottom": {"ionisation_energy": 6.72, "electron_affinity": 1.61}, "gap": 5.1}}, "the_crystal's_edges": {"r²SCAN+rVV10": {"top": {"ionisation_energy": 6.07, "electron_affinity": 1.75}, "bottom": {"ionisation_energy": 6.24, "electron_affinity": 1.92}, "gap": 4.32}, "one-shot HSE06": {"top": {"ionisation_energy": 6.81, "electron_affinity": 1.3}, "bottom": {"ionisation_energy": 6.97, "electron_affinity": 1.47}, "gap": 5.5}}}, "r²SCAN+rVV10_structure": {"about": "Coordinations are Hoppe's effective ones, with their weighted bond lengths. An anion's charge is Bader's, with its hydrogens'. A face's anions are those down to 1.2 Å under its outer layer of cations.", "space_group_within_0.05_A": "P1", "its_cut_leaves_two_like_faces": true, "the_crystal": {"coordination": 6.7, "bond_A": 2.134, "bader_charge_e": 2.66, "anions": ["4 O on 3 cations at 2.09 Å, -1.31 e", "4 O on 4 cations at 2.20 Å, -1.36 e"]}, "layers_of_cations_from_the_top": {"coordination": [5.3, 6.5, 6.7, 6.7, 6.7, 6.7, 6.7, 6.7, 6.7, 6.7, 6.7, 6.8, 6.7, 6.7, 6.5, 5.3], "bond_A": [2.072, 2.13, 2.126, 2.132, 2.133, 2.134, 2.134, 2.134, 2.134, 2.134, 2.134, 2.133, 2.132, 2.126, 2.129, 2.07], "bader_charge_e": [2.58, 2.64, 2.66, 2.66, 2.66, 2.66, 2.66, 2.66, 2.66, 2.66, 2.66, 2.66, 2.66, 2.66, 2.64, 2.59]}, "spacings_between_them_A": [1.272, 2.257, 1.447, 2.143, 1.499, 2.117, 1.509, 2.113, 1.509, 2.118, 1.498, 2.143, 1.448, 2.262, 1.263], "their_changes_from_the_crystal's_percent": [-15.9, 7.0, -4.3, 1.5, -0.9, 0.3, -0.2, 0.1, -0.2, 0.3, -0.9, 1.6, -4.3, 7.2, -16.5], "each_face's_anions_and_any_foreign_ones_inside": {"top": ["1 O on 2 cations at 1.99 Å, -1.24 e", "4 O on 3 cations at 2.11 Å, -1.31 e"], "bottom": ["1 O on 2 cations at 1.98 Å, -1.25 e", "4 O on 3 cations at 2.11 Å, -1.31 e"]}, "cell_A": [[5.269, 0.0, 0.0], [-0.817, 7.249, 0.0], [0.0, 0.0, 41.5]], "fractional_positions": {"O": "0.0503 0.4512 0.8310; 0.5749 0.4672 0.8294; 0.1801 0.8580 0.8278; 0.7027 0.9518 0.8226; 0.4390 0.1920 0.7951; 0.9528 0.2569 0.7819; 0.5785 0.6780 0.7803; 0.0713 0.6657 0.7775; 0.1540 0.9693 0.7456; 0.6572 0.9833 0.7435; 0.2943 0.3786 0.7419; 0.8084 0.4633 0.7268; 0.5083 0.7018 0.7101; 0.0218 0.7922 0.6950; 0.6627 0.1805 0.6920; 0.1643 0.1867 0.6909; 0.2327 0.4873 0.6580; 0.7349 0.4980 0.6564; 0.3825 0.8860 0.6546; 0.8976 0.9815 0.6383; 0.5858 0.2166 0.6234; 0.0997 0.3098 0.6077; 0.7431 0.6958 0.6050; 0.2442 0.7037 0.6036; 0.3127 0.0038 0.5706; 0.8144 0.0136 0.5690; 0.4633 0.4005 0.5673; 0.9783 0.4977 0.5508; 0.6641 0.7320 0.5363; 0.1785 0.8260 0.5204; 0.8227 0.2116 0.5177; 0.3240 0.2199 0.5163; 0.3920 0.5201 0.4833; 0.8935 0.5296 0.4818; 0.5429 0.9161 0.4800; 0.0579 0.0137 0.4635; 0.7438 0.2480 0.4490; 0.2585 0.3415 0.4331; 0.9021 0.7277 0.4304; 0.4036 0.7361 0.4290; 0.4723 0.0363 0.3960; 0.9736 0.0455 0.3945; 0.6224 0.4324 0.3927; 0.1367 0.5291 0.3765; 0.8257 0.7643 0.3615; 0.3404 0.8556 0.3458; 0.9825 0.2433 0.3430; 0.4846 0.2527 0.3416; 0.5539 0.5530 0.3086; 0.0551 0.5600 0.3075; 0.7007 0.9504 0.3054; 0.2148 0.0435 0.2900; 0.9171 0.2827 0.2726; 0.4301 0.3637 0.2584; 0.0612 0.7576 0.2561; 0.5643 0.7700 0.2540; 0.6472 0.0740 0.2222; 0.1418 0.0625 0.2195; 0.7694 0.4879 0.2179; 0.2811 0.5527 0.2044; 0.0271 0.7973 0.1777; 0.5486 0.8774 0.1725; 0.1412 0.2737 0.1704; 0.6689 0.2870 0.1690", "Hf": "0.7618 0.2365 0.8216; 0.2969 0.4424 0.7918; 0.8450 0.7404 0.7379; 0.3834 0.9525 0.7028; 0.9278 0.2540 0.6511; 0.4621 0.4687 0.6151; 0.0081 0.7694 0.5641; 0.5415 0.9844 0.5277; 0.0878 0.2854 0.4768; 0.6208 0.5005 0.4405; 0.1683 0.8016 0.3894; 0.7008 0.0164 0.3533; 0.2518 0.3179 0.3016; 0.7809 0.5326 0.2668; 0.3454 0.8316 0.2119; 0.8640 0.0484 0.1814", "Zr": "0.8561 0.6936 0.8192; 0.3741 0.9109 0.7878; 0.9367 0.2105 0.7329; 0.4660 0.4261 0.6982; 0.0154 0.7273 0.6466; 0.5479 0.9426 0.6104; 0.0947 0.2433 0.5595; 0.6276 0.4585 0.5231; 0.1738 0.7592 0.4722; 0.7075 0.9747 0.4358; 0.2538 0.2752 0.3848; 0.7891 0.4899 0.3487; 0.3338 0.7905 0.2971; 0.8734 0.0028 0.2621; 0.4206 0.3007 0.2081; 0.9555 0.5084 0.1776"}}, "run_times": ["a crystal's r²SCAN+rVV10 relaxation in VASP, with steps from PET-MAD, 2 runs (12 atoms): 255 to 263 s each on 16 vCPUs (AMD EPYC).", "a search of the faces with the learned potential PET-MAD, 2 runs (96 atoms): 326 to 470 s each on 16 vCPUs (AMD EPYC).", "a film's r²SCAN+rVV10 relaxation in VASP, with steps from PET-MAD (96 atoms): 1,081 s on 32 vCPUs (Intel Xeon).", "relaxations with the learned potential PET-MAD (96 atoms): 45 s on 8 vCPUs (Intel Xeon).", "a film's single points in VASP, in r²SCAN+rVV10, r²SCAN, PBEsol and the LDA, with Bader's charges by critic2 (96 atoms): 1,447 s on 32 vCPUs (AMD EPYC).", "a film's one-shot HSE06 single point in VASP, after one in r²SCAN+rVV10 (96 atoms): 2,248 s on 32 vCPUs (Intel Xeon).", "a crystal's single points in VASP, in r²SCAN+rVV10, r²SCAN, PBEsol and the LDA, with Bader's charges by critic2 (12 atoms): 167 s on 8 vCPUs (AMD EPYC).", "a crystal's one-shot HSE06 single point in VASP, after one in r²SCAN+rVV10, 3 runs (12 atoms): 180 to 282 s each on 8 vCPUs (AMD EPYC).", "a crystal's single points in VASP, in r²SCAN+rVV10, r²SCAN, PBEsol and the LDA, with Bader's charges by critic2, 2 runs (12 atoms): 261 to 322 s each on 16 vCPUs (AMD EPYC)."]}